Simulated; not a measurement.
{"title": "Infrared bands of the groups that end hydroxylated monoclinic ZrO₂(-111), with 4.5 bridging OH per nm²", "sort": "a face's ending", "surface": "hydroxylated monoclinic ZrO₂(-111), with 4.5 bridging OH per nm²", "series": [{"series": "faces that are ended with OH", "what_changes": "the surface", "here": "hydroxylated monoclinic ZrO₂(-111), with 4.5 bridging OH per nm²"}], "method": {"structures": "The slab was cut from the bulk crystal, with 3 trilayers, of which the lowest is held. Water was split on it, at places that were sought with the learned potential PET-MAD and ranked in r²SCAN+rVV10. Its back has the same ending, which is held too. Every OH bridges two Zr, whereas half of those on the like face of HfO₂ are terminal, so the two differ in their sites as well as their cation. r²SCAN+rVV10 in our DFT code relaxed the slab. The periodic cell is 11.97 by 12.18 Å at 114°, with about 10 Å of vacuum along z. For this record each method relaxed all but the 45 held atoms again, in that same cell, by our quasi-Newton optimiser on VASP's forces, to 0.015 eV/Å unless a doubt says otherwise.", "dft": "Plane-wave PAW DFT in VASP 6.6.1, with a cutoff of 520 eV, the Γ point alone, Gaussian smearing of 0.01 eV, a dipole correction, and no spin unless a note says so. A value is r²SCAN+rVV10's unless it names another method.", "vibrations": "Each method's force constants are from central differences of its forces, at ±0.03 Å, or ±0.015 Å for an H on C, N, O, F or another H. Only the atoms whose positions are listed move: the top's ending groups, and usually the atoms that hold them. The others are held in place, and atoms that a translation of the slab relates share their constants.", "bands": "A band gathers nearby modes with one assignment, and gives their summed intensity and their mean wavenumber, weighted by the intensities of r²SCAN+rVV10's modes. Another method's modes, and those with every moving H replaced by D, are matched by overlap, and left out where that is poor. Modes under 300 cm⁻¹ aren't given, nor the slab's own, nor most that are dark because like groups move out of phase. A band's coupling is the kinetic energy that the held neighbours would have as free masses, as a share of its own. It's stated from 4%, where the band is less sure, and the band is left out from 8%, or from 30% for a ligand's own motion. Some that are given still lie among the slab's own phonons, and would mix with them.", "assignments": "Our code makes the assignments, by each bond's share of the potential energy and the bends' kinetic energies. Shares are rough for bends, and for bonds in a ring or a bridge, so a name with a share under half is unsure too. “On” lists a group's bonded neighbours, and a dash says nothing of a bond's order. Symmetric and antisymmetric compare a bridge's bonds to like atoms, and otherwise the like bonds of the atom that is named first. A force constant is the Cartesian one between the bond's two atoms, along the bond, and not a valence one.", "intensities": "An intensity is the usual double-harmonic one, per mole of cells, for only the named directions of the field. The normal one is from the slope of the whole cell's dipole, so it includes the slab's screening, and is that for a field in the vacuum. The in-plane one sums both directions, from PBEsol's Born charges by perturbation theory, with no dipole correction. These are rough on so few k-points, and what their sum misses zero by is taken off the slab's own heavy atoms. ", "anharmonicity": "“With anharmonicity” is an estimate for stretches of H, which takes each bond as a Morse oscillator whose exponent is from DFT's forces at ±0.06 Å, with one exponent for all of a carbon's H. It's rough for hydrogen-bonded groups."}, "known_errors": ["Against 27 measured bands of groups on oxides and nitrides, mostly as powders or films, r²SCAN+rVV10's wavenumbers (with anharmonicity for stretches of H, and otherwise harmonic) are a median 1.5% off, or 27 cm⁻¹, with 11 too high. 25 are within 6%, and the worst is 9% off. Of 24 differences of 20 cm⁻¹ or more between like bands, 19 have the right sign, and their median error is 60%. 2 more measured bands couldn't be matched with a calculated one. 1 hadn't finished, and couldn't turn the verdict. That missed our marks, which were a median of 2.5%, nine in ten within 6%, four signs in five, and differences to 50%.", "Intensities weren't checked on surfaces. In 21 measured bands of 8 small gases, r²SCAN+rVV10's are a median 18% off, and lie between 0.7 and 1.6 times the measured ones, which are themselves unsure by 10 to 20%.", "On 10 structures, letting one more shell of atoms move moved the bands above 1200 cm⁻¹ by a median of under 0.1% (at most 0.9%), and moved or split the lower ones by a median 0.7% (at most 7.4%). The former's intensities of over 10 km/mol changed by a median of under 1% (at most 87%).", "On 10 structures, a cutoff of 800 eV with finer grids (or on a metal a finer k-mesh and semicore shells) moved the bands above 1200 cm⁻¹ by a median 0.4% (at most 0.9%), and moved or split the lower ones by a median 0.2% (at most 2.1%). The former's intensities of over 10 km/mol changed by a median 3% (at most 25%).", "Wavenumbers are unscaled, and are for this one structure at rest, with its periodic images moving in phase. Overtones, Fermi resonances, line widths, temperature, other conformers and sites, and coupling to groups that are held are all left out."], "on_this_surface": {"moving_atoms": "H₆O₆", "modes_given": "15 of 36", "bands": [{"assignment": "O–H stretch of OH on two Zr", "at": "O115 O116 O117 O118 O119 O120", "modes": 6, "harmonic_per_cm": {"r²SCAN+rVV10": 3764, "rev-vdW-DF2": 3636, "PBEsol": 3652}, "range_per_cm": [3746, 3777], "with_anharmonicity_per_cm": 3576, "harmonic_with_D_per_cm": 2739, "normal_intensity_km_per_mol": {"r²SCAN+rVV10": 41, "rev-vdW-DF2": 39, "PBEsol": 33}, "in_plane_intensity_km_per_mol": {"PBEsol": 140}, "bond_Å": {"r²SCAN+rVV10": 0.964, "rev-vdW-DF2": 0.975, "PBEsol": 0.975}, "force_constant_eV_per_Å2": 48.3}, {"assignment": "bend of OH on two Zr", "at": "O115 O116 O117 O118 O119 O120", "modes": 6, "harmonic_per_cm": {"r²SCAN+rVV10": 775, "rev-vdW-DF2": 762, "PBEsol": 762}, "range_per_cm": [764, 784], "by_field_per_cm": {"normal": 771, "in_plane": 776}, "harmonic_with_D_per_cm": 580, "normal_intensity_km_per_mol": {"r²SCAN+rVV10": 84, "rev-vdW-DF2": 81, "PBEsol": 85}, "in_plane_intensity_km_per_mol": {"PBEsol": 790}}, {"assignment": "bend of OH on two Zr", "at": "O118 O119 O120", "modes": 3, "harmonic_per_cm": {"r²SCAN+rVV10": 713, "rev-vdW-DF2": 700, "PBEsol": 704}, "range_per_cm": [709, 713], "harmonic_with_D_per_cm": 527, "normal_intensity_km_per_mol": {"r²SCAN+rVV10": 110, "rev-vdW-DF2": 100, "PBEsol": 110}, "in_plane_intensity_km_per_mol": {"PBEsol": 340}}], "strongest_left_out_for_their_coupling": ["antisymmetric Zr–O stretch of OH on two Zr", "bend of OH on two Zr", "symmetric Zr–O stretch of OH on two Zr"], "agreement": "rev-vdW-DF2's wavenumbers lie a mean 2.3% below r²SCAN+rVV10's, and it agrees on the order of 1 of 1 pair of bands 20 to 200 cm⁻¹ apart. PBEsol's wavenumbers lie a mean 2.0% below r²SCAN+rVV10's, and it agrees on the order of 1 of 1 pair of bands 20 to 200 cm⁻¹ apart.", "positions_Å": "O115 1.06 9.97 14.52; O116 6.71 6.26 14.52; O117 -4.59 13.67 14.52; O118 -2.66 10.55 14.79; O119 8.64 3.13 14.79; O120 3.00 6.84 14.79; H121 1.57 10.59 15.04; H122 7.22 6.89 15.04; H123 -4.08 14.30 15.04; H124 2.54 7.59 15.18; H125 8.19 3.89 15.18; H126 -3.11 11.30 15.18"}, "run_times": ["r²SCAN+rVV10 relaxation in VASP, after a rough warm-up in PBEsol, 2 runs (126 atoms): 886 to 8,096 s each on 32 vCPUs (AMD EPYC).", "r²SCAN+rVV10 force constants and dipole derivatives by finite differences in VASP, after a rough warm-up in PBEsol (126 atoms): 8,627 s on 32 vCPUs (AMD EPYC).", "rev-vdW-DF2 relaxation in VASP, after a rough warm-up in PBEsol, 2 runs (126 atoms): 1,688 to 16,880 s each on 16 vCPUs (AMD EPYC).", "rev-vdW-DF2 force constants and dipole derivatives by finite differences in VASP, after a rough warm-up in PBEsol (126 atoms): 10,680 s on 16 vCPUs (AMD EPYC).", "PBEsol relaxation in VASP, after a rough warm-up in PBEsol (126 atoms): 9,181 s on 16 vCPUs (Intel Xeon).", "PBEsol force constants and dipole derivatives by finite differences in VASP, after a rough warm-up in PBEsol (126 atoms): 4,982 s on 16 vCPUs (AMD EPYC).", "PBEsol Born charges by perturbation theory in VASP, after a rough warm-up in PBEsol (126 atoms): 6,895 s on 16 vCPUs (AMD EPYC)."]}